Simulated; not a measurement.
{"formula": "CsLiSnBr6", "space_group": "P312", "property": "electric field gradients and quadrupole couplings", "method": {"name": "r²SCAN+rVV10", "program": "dft", "known_error": "In our tests on 74 crystals, 83 quadrupole couplings of various elements lay typically 10% from the measured ones, and within 25% four times in five, though small ones can be far off."}, "notes": ["The gradients are for atoms at rest. Vzz is the tensor's principal value of largest size. A coupling is the size of eQVzz/h, for the isotope's tabulated quadrupole moment Q (Stone, IAEA, INDC(NDS)-0833, 2021).", "Spin–orbit coupling is left out, which can move the gradients at and beside Sn. In our tests it moved some heavy elements' by next to nothing, and Bi's in Bi₂Se₃ by over half.", "The remaining notes are on the crystal's structure and ground state.", "The gap of a halide in r²SCAN+rVV10 is typically 25 to 35% too narrow, by our tests."], "structure": {"cell": {"a": 6.845, "c": 8.153}, "sites": [["Cs", "1a", 0, 0, 0], ["Li", "1d", "1/3", "2/3", 0.5], ["Sn", "1f", "2/3", "1/3", 0.5], ["Br", "6l", 0.3662, 0.0091, 0.6856]], "relaxed_in": "r²SCAN+rVV10", "starting_structure": "a calculated one from the Alexandria database"}, "values": {"sites": {"Cs": {"Vzz_1e21_V_per_m2": -6.65, "asymmetry": 0.0, "isotope": "133Cs", "quadrupole_coupling_size_MHz": 0.551, "highest_NQR_line_MHz": 0.118}, "Li": {"Vzz_1e21_V_per_m2": 0.007, "asymmetry": 0.0, "isotope": "7Li", "quadrupole_coupling_size_MHz": 0.0071, "highest_NQR_line_MHz": 0.0035}, "Sn": {"Vzz_1e21_V_per_m2": -0.41, "asymmetry": 0.0}, "Br": {"Vzz_1e21_V_per_m2": 37.7, "asymmetry": 0.19, "Vzz_axis": "towards a neighbouring Sn", "isotope": "79Br", "quadrupole_coupling_size_MHz": 282, "highest_NQR_line_MHz": 142}}}, "ground_state": {"method": "r²SCAN+rVV10", "program": "dft", "energy_above_hull_meV_per_atom": 74, "magnetic_order": "none"}, "notes_on_the_results": {"notes": ["By Löwdin's projections, Br's p orbital along the axis of Vzz holds 1.56 electrons, and the two across it 1.92 each on average. These counts move charge from anions to cations, so they compare only between sites with like neighbours, and to about 0.03 electron. In our tests such counts followed large changes of a gradient, but not always those of about 10%."]}, "run_times": {"this_property": ["r²SCAN+rVV10 single point with electric field gradients (9 atoms, 150 k-points): 32 s on 4 vCPUs (Intel Xeon).", "r²SCAN+rVV10 single point (9 atoms, 150 k-points): 40 s on 4 vCPUs (Intel Xeon).", "Together these used 4.8 vCPU-minutes."]}}